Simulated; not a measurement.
{"formula": "Cu2InAlSe4", "space_group": "I-4", "property": "Seebeck coefficient against doping and temperature", "of": {"carriers": "electrons"}, "method": {"name": "Boltzmann equation at a constant relaxation time, on r²SCAN's bands with spin–orbit coupling", "program": "The DFT code and BoltzTraP2 26.3.1", "known_error": "In our tests on 18 doped crystals with gaps under 1 eV in r²SCAN, it missed 76 measured coefficients by 24 μV/K in the median, and nine in ten by under 100."}, "notes": ["BoltzTraP2 interpolated the bands from 213 k-points that symmetry leaves distinct, and misses further points near the edges by about 2 meV.", "Each mass is that of one parabolic band with as many electrons and the same conductivity or Seebeck coefficient. Those are of the electrons alone, and count the undoped crystal's own among them.", "The values without an axis are for grains of all orientations side by side.", "While one sign of carrier conducts, the coefficient depends on how the relaxation time changes with energy, and not on its length. The second set of values has scattering in proportion to the density of states, which in doped crystals missed measurements by more, nearly always falling short, and sometimes had the wrong sign.", "Doping only moves the Fermi level in the static crystal's bands, which is crude at 10²¹ per cm³. Phonon drag and polarons are left out, and whether the crystal can be so doped or so heated isn't calculated.", "The remaining notes are on the crystal's structure and ground state.", "r²SCAN puts Cu's and Ag's filled d levels too high, so such a compound's gap is typically 0.6 to 1.1 eV too narrow, and can close."], "caution": "Some of these results are doubtful; see the notes after them.", "structure": {"cell": {"a": 5.697, "c": 11.364}, "sites": [["Cu", "2a", 0, 0, 0], ["Cu", "2c", 0, 0.5, 0.25], ["In", "2b", 0, 0, 0.5], ["Al", "2d", 0, 0.5, 0.75], ["Se", "8g", 0.2337, 0.2368, 0.8681]], "relaxed_in": "r²SCAN", "starting_structure": "a calculated one from the Materials Project"}, "values": {"net_doping_per_cm3": [1e+18, 1e+19, 1e+20, 1e+21], "seebeck_coefficient_microvolt_per_K": {"300 K": [-213, -74, -23, null], "600 K": [-306, -136, -47, null], "900 K": [-303, -186, -76, null]}, "seebeck_coefficient_with_scattering_by_density_of_states_microvolt_per_K": {"300 K": [-158, -34, 0, null], "600 K": [-242, -77, 0, null], "900 K": [-266, -116, -4, null]}, "seebeck_coefficient_by_axis_microvolt_per_K": {"a": {"300 K": [-213, -74, -24, null], "600 K": [-306, -137, -48, null], "900 K": [-307, -187, -78, null]}, "c": {"300 K": [-213, -73, -22, null], "600 K": [-305, -136, -45, null], "900 K": [-294, -184, -70, null]}}, "conductivity_over_relaxation_time_1e18_per_ohm_m_s": {"300 K": [0.24, 2.0, 11, null], "600 K": [0.21, 1.8, 11, null], "900 K": [0.26, 1.6, 11, null]}, "conductivity_over_relaxation_time_by_axis_1e18_per_ohm_m_s": {"a": {"300 K": [0.25, 2.1, 12, null], "600 K": [0.21, 1.9, 12, null], "900 K": [0.27, 1.7, 11, null]}, "c": {"300 K": [0.22, 1.8, 10, null], "600 K": [0.19, 1.7, 9.8, null], "900 K": [0.24, 1.5, 9.3, null]}}, "undoped_seebeck_coefficient_microvolt_per_K": {"600 K": -425, "900 K": -275}, "undoped_seebeck_coefficient_with_scattering_by_density_of_states_microvolt_per_K": {"600 K": -508, "900 K": -316}, "undoped_seebeck_coefficient_by_axis_microvolt_per_K": {"a": {"600 K": -439, "900 K": -286}, "c": {"600 K": -394, "900 K": -252}}, "undoped_conductivity_over_relaxation_time_1e18_per_ohm_m_s": {"600 K": 0.0098, "900 K": 0.15}, "undoped_conductivity_over_relaxation_time_by_axis_1e18_per_ohm_m_s": {"a": {"600 K": 0.01, "900 K": 0.16}, "c": {"600 K": 0.0091, "900 K": 0.14}}, "undoped_carriers_of_each_sign_per_cm3": {"600 K": 4.2e+16, "900 K": 7.8e+17}, "fermi_level_above_the_conduction_band_bottom_eV": {"300 K": [0.01, 0.14, 0.46, null], "600 K": [-0.05, 0.11, 0.45, null], "900 K": [-0.11, 0.08, 0.43, null]}, "conductivity_mass_in_electron_masses": {"300 K": [0.12, 0.14, 0.25, null], "600 K": [0.14, 0.15, 0.25, null], "900 K": [0.16, 0.17, 0.27, null]}, "seebeck_mass_in_electron_masses": {"300 K": [0.11, 0.12, 0.17, null], "600 K": [0.12, 0.12, 0.17, null], "900 K": [0.13, 0.13, 0.19, null]}, "highest_power_factor_over_relaxation_time_1e10_W_per_m_K2_s": {"300 K": 1.2, "600 K": 3.4, "900 K": 6.4}, "doping_at_that_power_factor_per_cm3": {"300 K": 3e+18, "600 K": 1e+19, "900 K": 1e+20}, "seebeck_coefficient_at_that_power_factor_microvolt_per_K": {"300 K": -137, "600 K": -134, "900 K": -69}, "with_a_coefficient_of_at_least_100_microvolt_per_K": {"highest_power_factor_over_relaxation_time_1e10_W_per_m_K2_s": {"900 K": 6.2}, "doping_at_that_power_factor_per_cm3": {"900 K": 3e+19}, "seebeck_coefficient_at_that_power_factor_microvolt_per_K": {"900 K": -128}}, "gap_of_these_bands_eV": 0.66}, "ground_state": {"method": "r²SCAN", "program": "dft", "energy_above_hull_meV_per_atom": 4, "magnetic_order": "none"}, "notes_on_the_results": {"notes": ["The undoped crystal's own electrons and holes change the coefficient by 10 μV/K or more up to 10¹⁸ per cm³ at 900 K, and the second set's often at heavier doping and lower temperature too. Those values hang on the gap, and on giving electrons and holes the same relaxation time. r²SCAN usually makes a gap too narrow. HSE06 gives these bands a gap of 1.42 eV.", "The bands have a gap of 0.66 eV, against a gap of 0.69 eV without spin–orbit coupling.", "Within 0.3 eV of their bottom, the conduction bands have minima at Γ (one valley).", "The undoped values hang on the gap, and the coefficient above all on the assumption that electrons and holes have the same relaxation time. At 600 K they hold only for a perfect crystal, since a real one's defects can outnumber so few carriers. At 300 K the gap is too wide for the sums to give them.", "A null Seebeck coefficient at one doping is where the Fermi level would lie over 0.5 eV beyond the gap, which wasn't calculated.", "The highest power factor is sought among the dopings of 10¹⁷ to 10²¹ per cm³ that give the coefficient the carriers' own sign, and leave the Fermi level within 0.5 eV of the gap. At 900 K it is still rising at one of those limits. At 900 K its coefficient is under 100 μV/K in size, so the carriers' own conduction of heat would leave a poor thermoelectric."]}, "run_times": {"this_property": ["r²SCAN+SOC single point with band energies, 4 runs (8 atoms, 5×5×5 k-mesh): from 21 s (bands at 21 k-points) to 38 s (bands at 111 k-points) on 16 vCPUs (AMD EPYC), summing to 1.8 min.", "BoltzTraP2, band interpolation and Boltzmann transport (8 atoms, 14 bands, 213 irreducible k-points): 14 s on 4 vCPUs (AMD EPYC).", "BoltzTraP2, band interpolation and search for valleys (8 atoms, 14 bands, 213 irreducible k-points): 11 s on 4 vCPUs (AMD EPYC).", "Together these used 31 vCPU-minutes."]}}